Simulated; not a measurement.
{"formula": "RuSbS", "space_group": "P2_1/c", "property": "point defect", "of": {"defect": "S vacancy"}, "method": {"name": "r²SCAN supercell at one k-point, searched from several starting structures in PBEsol, corrected for its size, and set against HSE06's band edges", "program": "VASP 6.6.1, with our DFT code for the band edges and the permittivity, and pydefect 0.10.1 for the correction", "known_error": "Seven anion vacancies' levels were 0.6 eV from measured ones on average; formation energies were 0.5 eV off for Schottky and Frenkel pairs, nearly all in halides, and a like calculation of neutral oxygen vacancies was 0.8 eV off."}, "notes": ["Charges from +2 to −2 were calculated, in a supercell of 72 atoms whose images lie 11.7 Å apart. There, at one mean-value k-point, away from Γ, VASP relaxed twelve defect structures with PBEsol, and then, with r²SCAN, the best at each charge that the defect held. A relaxation stops, often at its first step in the second functional, once it is predicted to gain under 4 meV more in the first or 8 meV in the second, and that gain is counted. One that runs out of steps may have up to 50 meV left. The size correction (after Kumagai and Oba) uses a static permittivity of 26 to 28 by axis."], "caution": "Some of these results are doubtful; see the notes after them.", "structure": {"cell": {"a": 6.221, "b": 6.158, "c": 6.232, "beta": 111.59}, "sites": [["Ru", "4e", 0.204, 0.0124, 0.1974], ["Sb", "4e", 0.3506, 0.6287, 0.1291], ["S", "4e", 0.1471, 0.1321, 0.8204]], "relaxed_in": "r²SCAN", "starting_structure": "a calculated one from the Materials Project"}, "values": {"host_band_gap_eV": 1.54, "stable_charges": null, "transition_levels": [{"charges": "0/-1", "above_valence_band_eV": null, "below_conduction_band_eV": null}, {"charges": "-1/-2", "above_valence_band_eV": 0.89, "below_conduction_band_eV": 0.65}], "formation_energy_with_fermi_level_at_valence_band_top_eV": {"0": null, "-1": 3.49, "-2": 4.38}, "formation_energy_with_fermi_level_in_mid_gap_eV": 2.72, "growth_for_these_energies": {"favours_the_defect": "most", "chemical_potentials_from_elements_at_0_K_eV": {"S": -1.18}, "in_equilibrium_with": ["elemental Ru", "solid RuSb₂ from the Materials Project"]}, "opposite_growth": {"chemical_potentials_from_elements_at_0_K_eV": {"S": -0.51}, "in_equilibrium_with": ["elemental Sb", "solid RuS₂ from the Materials Project"], "adds_to_formation_energy_eV": 0.67}, "unpaired_electrons": {"0": 0, "-1": 1, "-2": 0}, "capture_of_a_carrier": {"charge_before": -2, "captures": "hole", "zero_phonon_line_eV": 0.89, "relaxation_energy_eV": 0.13, "mean_phonon_energy_meV": 27, "huang_rhys_factor": null, "classical_barrier_to_nonradiative_capture_eV": null, "emission_peak_if_radiative_eV": 0.76, "emission_width_at_300_K_eV": 0.2}}, "ground_state": {"method": "r²SCAN", "program": "our DFT code", "energy_above_hull_meV_per_atom": 0, "magnetic_order": "none"}, "notes_on_the_results": {"notes": ["Aligned by the mean electrostatic potential, HSE06's valence-band top lies 0.35 eV below r²SCAN's, and its conduction-band bottom 0.14 eV above r²SCAN's, whose gap is 1.05 eV with the supercell's settings. These values leave out spin–orbit coupling, which hardly changes the ground state's gap. Unless it is said below, a deep level stays put while those edges move, so its depth changes by that edge's shift.", "It isn't known whether the defect can turn positive.", "At a charge of 0, its 3 nearest Ru (at first 2.32 to 2.39 Å away) move about 0.05 Å outwards, and its nearest Sb (at first 2.59 Å away) moves about 0.5 Å inwards. At a charge of −1, with one unpaired electron and 73% of the atoms' spin on two Ru, its 3 nearest Ru (at first 2.32 to 2.39 Å away) move about 0.05 Å outwards, and its nearest Sb (at first 2.59 Å away) moves about 0.45 Å inwards. At a charge of −2, its 3 nearest Ru (at first 2.32 to 2.39 Å away) move about 0.15 Å outwards, and its nearest Sb (at first 2.59 Å away) moves about 0.5 Å inwards.", "At a charge of −2 the defect can capture a hole from the valence-band top, which frees 0.89 eV. The atoms then move, by 1.6 amu^½ Å in mass-weighted distance, and give 0.13 eV to phonons, so the emission peaks at 0.76 eV. Of that relaxation, 0.03 eV is the correction for the cell's size, mostly for the ions' polarisation beyond it. The motion and its forces are only those within the cell. By the forces that set off that motion, the phonons' mean energy is 27 meV. That makes the band 0.14 eV wide at half its height in the cold, and 0.20 eV at 300 K. The classical barrier to capture and the Huang–Rhys factor are too sensitive to the small forces that were left on the initial structure to be given. Any error in HSE06's gap passes into these energies. Stiff modes rule the phonons' mean energy, so a Huang–Rhys factor made from it would be a lower bound. In our tests in GaN, this method's emission peaks were 0.15 to 0.9 eV too low.", "This method gives each carrier all of its band edge's move from r²SCAN to HSE06, or none of it, though a carrier may really take a part. Carriers that several atoms near the defect share are given none, which may leave the calculated state too low at a charge of +1 and 0. Carriers in a wide orbital are given all of it, which raises the calculated state by 0.7 eV at a charge of +1, and may be too much. So the energy at a charge of +1 or 0 turns on that, and isn't settled. That leaves the list of stable charges and the level (0/−1) unsettled.", "These further numbers aren't settled. A state at a charge of +2 isn't counted, since a carrier is too loosely held for this method to be trusted on its energy. If it is counted, then by r²SCAN's own states, at +2, +1, 0, −1 and −2, (+2/0) lies 0.01 eV above the valence-band top. A carrier in a wide orbital is counted from its band edge there, and moves with it from r²SCAN to HSE06. The energy of so spread a hole depends on the cell. At its one k-point, the perfect crystal's highest filled level lies 0.15 eV below the valence-band top.", "These numbers aren't settled, and are only for information. The charges that came out stable are 0, −1 and −2. With the Fermi level at the valence-band top, the formation energy came out at 3.18 eV at a charge of +1 and 2.97 eV at 0. Counted from the valence-band top, the runs put the level (0/−1) at 0.52 eV.", "The remaining notes are on the crystal's structure and ground state.", "Without spin–orbit coupling, a narrow gap in r²SCAN of a compound of Sb, Te, Hg or Tl can be too wide as well as too narrow."]}, "run_times": {"this_property": ["Our DFT code, r²SCAN single point (12 atoms, 40 k-points): 8 s on 4 vCPUs (Intel Xeon).", "Our DFT code, HSE06 single point with band energies (12 atoms, 72 k-points, bands at 6 k-points): 2.6 min on 16 vCPUs (Intel Xeon).", "Our DFT code, r²SCAN single point with band energies (12 atoms, 96 k-points, bands at 4 k-points): 9 s on 4 vCPUs (Intel Xeon).", "Our DFT code, r²SCAN DFPT Γ-point phonons, permittivity and Born charges with their ground state (12 atoms, 5×5×5 k-mesh, further k-points of its own for the field's response): 84 s on 16 vCPUs (AMD EPYC).", "pydefect, finite-size charge corrections, 15 runs: 1 to 3 s each on 4 vCPUs, summing to 36 s.", "Its runs, timed or not, include those on the perfect crystal, and any on an element, but not those behind its hull of competing phases."]}}